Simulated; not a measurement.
{"formula": "Sr5CaO6", "space_group": "C2/m", "property": "orbital make-up of the electronic states", "method": {"name": "r²SCAN, with Löwdin's projections of the states", "program": "our DFT code", "known_error": "In our tests on 61 crystals, our DFT code and VASP agreed within 0.05 eV on a centre and 1 point on a share nine times in ten, but another choice of orbitals often changes a share by 10 to 60% of itself, and typically moves a centre by 0.1 eV, or by 0.3 for an early metal's d and 0.7 for a metal's p."}, "notes": ["Our DFT code projects the states on free atoms' orbitals, made orthogonal by Löwdin's method, and our own script averages over energy, so counts and shares are approximate.", "A shell's centre is the mean energy of the middle 80% of its filled states, over all its element's atoms, and its marks are the means around their 10% and 90% points. Its count includes its share of the bonds, so a formally empty shell has one too.", "What a shell has below the lowest energy that is counted, as in the 2s bands of N, O and F, is left out, so its count can be short.", "Energies are from the valence-band top, and states are counted down to −12 eV. A shell may have gaps between its marks, so its centre is a mean and needn't be a level. Weight in a distant band can pull a mark far out, and the centre too.", "The shares of the highest filled and the lowest empty state are means over any states that are degenerate with them. Those within 0.3 eV can differ, since a flatter band nearby can outweigh that state.", "The rest of the states lies in shells that aren't named, such as most elements' outer s, or in no orbital, as between the atoms. Most metals' empty p shells aren't projected on, so their neighbours' counts and shares take in part of that weight.", "The empty d shells of Sr and Ca are projected on for the shares, and not for the counts.", "The d shells of Sr and Ca are wide enough to take in part of the neighbours' states, so their weight in the filled states can be too high.", "The remaining notes are on the crystal's structure and ground state.", "The gap in r²SCAN is typically 20 to 30% too narrow, by our tests."], "values": {"filled_shells": {"O 2p": {"electrons_per_atom": 5.4, "centre_eV": -0.8, "lower_mark_eV": -1.5, "upper_mark_eV": -0.3}}, "shares_within_0.3_eV_of_the_valence_band_top_percent": {"O 2p": 92, "Sr 4d": 4, "Ca 3d": 1, "the rest": 3}, "shares_within_0.3_eV_of_the_conduction_band_bottom_percent": {"Sr 4d": 85, "Ca 3d": 13, "O 2p": 2, "the rest": 1}, "shares_of_the_highest_filled_state_percent": {"O 2p": 97, "the rest": 3}, "shares_of_the_lowest_empty_state_percent": {"Sr 4d": 86, "Ca 3d": 13}}, "structure": {"cell": {"a": 6.251, "b": 10.827, "c": 6.246, "beta": 109.48}, "sites": [["Sr", "2a", 0, 0, 0], ["Sr", "4g", 0, 0.3348, 0], ["Sr", "4h", 0, 0.1668, 0.5], ["Ca", "2d", 0, 0.5, 0.5], ["O", "4i", 0.2582, 0, 0.744], ["O", "8j", 0.2436, 0.3383, 0.7456]], "relaxed_in": "r²SCAN", "starting_structure": "a calculated one from the Alexandria database"}, "ground_state": {"method": "r²SCAN", "program": "our DFT code", "energy_above_hull_meV_per_atom": 17, "magnetic_order": "none"}, "run_times": {"this_property": ["Our DFT code, r²SCAN single point with density of states, 2 runs (12 atoms, 5×5×5 k-mesh, 1,210-point k-mesh for the density of states): 22 to 28 s each on 16 vCPUs.", "Of these, the runs added for the analysis of the shells used 7.5 vCPU-minutes.", "Of these, the runs added for the analysis of the band edges used 5.9 vCPU-minutes."]}}